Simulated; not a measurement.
{"material": "amorphous Hf₇₉Ta₁₂Si₉ oxide", "family": "amorphous high-κ oxides", "design": {"base": "Hf", "second": "Ta", "second_percent": 12, "third": "Si", "third_percent": 9, "fourth": null, "fourth_percent": 0, "nitrogen": 0}, "nominal_atomic_percent": {"Hf": 25.82, "O": 67.32, "Si": 2.94, "Ta": 3.92}, "method": "One cell of this glass, which learned potentials quenched from the melt and DFT then relaxed. One cell's values scatter about the glass's. Springs kept the hot anions from pairing. So fast a quench leaves more disorder than a real glass has, and the composition may really crystallise or unmix. VASP then calculated the cells in r²SCAN+rVV10 at one k-point, without spin. A cell counts as relaxed if no force is over 0.15 eV/Å. A learned potential proposes how the ions follow a strain or a field, and directions in which it slides are pinned. That can leave one cell's modulus a fifth too high. The moduli are Voigt's averages, an upper bound. Neighbours are counted within 1.32 times the cation's usual distance to its three nearest anions, and their means are over the cations. The mean bond length averages each kind of bond's median. The formation energy is from the elements' crystals and molecules, whose runs had their own cutoff and k-meshes, with no correction. The electrons' responses are plain r²SCAN's. The spectrum is of independent electrons on a finer mesh, with the empty bands raised by HSE06's shift. Tauc's line is fitted where α is 30,000 to 200,000 per cm, and no gap is given where it ends well below the cells' lowest transitions. The index is at 633 nm, from ε∞ in a finite field, with that spectrum's dispersion.", "check_against_measurements": {"summary": "Against measurements on dense films and bulk glasses of oxides and oxynitrides, this method's mean error, and its root-mean-square error in a change, were: density 1% low and 5% (45 cases); Young's modulus 18% low and 21% (29 cases); index 1% high and 3% (34 cases); dielectric constant κ 3% low and 37% (76 cases); Tauc gap 13% low and 23% (31 cases, and 1 with no value). Over amorphous materials of all sorts, they were 1% high and 2% for 50 bond lengths, and 1% high and 13% for 53 coordination numbers. No formation energy or thermal conductivity was compared.", "properties": {"density": {"bar": "met", "least_change_taken_as_resolved": "12%"}, "Young's modulus": {"bar": "missed, with an error in a change of 21% (23% among films), against a bar of 11% and 64% for predicting no change", "least_change_taken_as_resolved": "26%"}, "refractive index": {"bar": "missed, with an error in a change of 4.1% among films, against a bar of 3.5% and 19% for predicting no change", "least_change_taken_as_resolved": "7%"}, "dielectric constant κ": {"bar": "missed, with an error in a change of 37% (45% among films), against a bar of 15% and 90% for predicting no change", "least_change_taken_as_resolved": "57%"}, "Tauc gap": {"bar": "missed, with an error in a change of 23%, against a bar of 9% and 39% for predicting no change", "least_change_taken_as_resolved": "26%"}, "mean bond length": {"bar": "missed, with an error in a change of 2.7% among films, against a bar of 2% and 22% for predicting no change", "least_change_taken_as_resolved": "4%"}, "mean coordination number": {"bar": "missed, with an error in a change of 13% (15% among films), against a bar of 10% and 69% for predicting no change", "least_change_taken_as_resolved": "17%"}}}, "atoms_in_the_cell": {"Hf": 26, "O": 68, "Si": 3, "Ta": 4}, "density_g_per_cm3": 9.051, "youngs_modulus_gpa": 136.567, "mean_coordination": 6.273, "mean_bond_length_angstrom": 2.072, "formation_energy_ev_per_atom": -3.552, "bulk_modulus_gpa": 103.8, "shear_modulus_gpa": 53.316, "failures": [], "structure_from_the_learned_potential": {"cubic_cell_side_angstrom": 10.694, "positions_angstrom": {"Hf": [[6.922, 9.725, 5.844], [5.752, 3.848, 2.992], [9.889, 1.08, 5.907], [2.913, 5.678, 3.403], [1.173, 8.947, 7.303], [7.305, 5.752, 10.608], [0.042, 1.094, 2.323], [3.546, 6.287, 6.478], [5.703, 10.401, 9.7], [2.95, 2.018, 4.003], [10.669, 0.861, 9.2], [0.874, 6.049, 8.826], [2.231, 8.996, 4.186], [8.615, 9.271, 0.874], [5.264, 3.496, 6.281], [8.891, 4.135, 7.923], [8.179, 2.521, 0.757], [4.023, 0.123, 6.932], [2.678, 10.424, 10.562], [6.927, 6.454, 6.719], [8.663, 8.179, 8.902], [1.798, 3.084, 6.934], [5.725, 3.006, 9.658], [0.003, 4.367, 0.511], [6.357, 7.192, 3.07], [0.033, 5.917, 5.625]], "O": [[9.547, 9.906, 9.796], [7.178, 9.206, 10.151], [0.176, 5.171, 2.387], [1.502, 9.982, 8.994], [1.764, 7.375, 2.759], [1.023, 0.712, 0.459], [3.422, 4.368, 7.205], [8.929, 0.574, 1.351], [7.723, 2.84, 2.879], [1.561, 6.782, 7.021], [9.001, 5.951, 6.724], [9.537, 2.237, 7.504], [3.574, 1.96, 6.072], [0.813, 6.512, 0.241], [3.282, 8.597, 7.601], [1.508, 1.866, 8.354], [9.577, 6.623, 4.003], [2.968, 5.013, 1.466], [7.651, 3.724, 9.569], [0.519, 8.101, 5.225], [4.605, 10.683, 0.914], [6.819, 0.398, 3.341], [9.962, 2.958, 1.977], [8.733, 7.341, 0.054], [5.075, 6.985, 7.749], [4.887, 5.785, 3.051], [5.875, 10.208, 7.642], [0.384, 4.549, 7.311], [0.474, 10.029, 3.527], [7.464, 6.445, 8.733], [6.263, 3.665, 1.043], [5.061, 10.365, 5.215], [3.819, 2.963, 10.365], [9.904, 2.531, 10.226], [10.562, 7.778, 8.434], [1.6, 2.26, 2.686], [7.057, 4.328, 7.01], [7.37, 5.309, 3.391], [5.47, 2.305, 7.849], [1.012, 1.992, 5.433], [9.31, 1.35, 3.949], [9.845, 5.167, 9.456], [8.917, 9.55, 5.055], [3.879, 0.411, 9.005], [9.781, 4.146, 4.836], [10.39, 8.494, 1.735], [7.683, 8.449, 7.214], [4.667, 1.92, 2.848], [6.338, 2.746, 4.727], [7.742, 0.995, 5.723], [2.313, 10.047, 5.913], [8.076, 8.539, 2.746], [3.836, 3.844, 4.119], [1.622, 4.34, 9.802], [6.632, 7.782, 5.082], [10.425, 10.408, 7.235], [5.237, 5.07, 9.816], [5.093, 8.776, 2.881], [5.274, 5.495, 5.739], [6.727, 1.355, 10.39], [3.015, 6.518, 9.24], [3.122, 10.648, 3.375], [6.353, 6.88, 1.127], [4.501, 8.691, 9.951], [8.685, 4.688, 1.045], [1.838, 5.151, 5.028], [3.325, 7.339, 4.758], [2.15, 8.752, 0.711]], "Si": [[7.601, 1.644, 4.136], [1.078, 7.717, 1.284], [4.055, 7.743, 8.784]], "Ta": [[9.77, 8.542, 3.788], [9.203, 4.589, 3.145], [3.42, 4.755, 10.413], [5.011, 10.636, 2.801]]}}, "structure_relaxed_by_dft": {"cubic_cell_side_angstrom": 10.624, "positions_angstrom": {"Hf": [[6.906, 9.675, 5.819], [5.702, 3.916, 2.926], [9.809, 1.024, 5.839], [2.679, 5.533, 3.355], [1.221, 8.835, 7.194], [7.258, 5.786, 0.011], [0.008, 1.068, 2.258], [3.598, 6.311, 6.499], [5.686, 10.422, 9.604], [2.805, 2.114, 3.92], [10.616, 0.803, 9.134], [0.93, 5.983, 8.812], [2.452, 8.942, 4.054], [8.424, 9.148, 0.96], [5.115, 3.478, 6.123], [8.873, 4.084, 7.952], [8.099, 2.544, 0.737], [4.092, 0.299, 6.868], [2.688, 10.316, 10.471], [6.885, 6.423, 6.747], [8.663, 8.165, 8.872], [1.753, 3.076, 6.842], [5.854, 3.154, 9.193], [0.097, 4.266, 0.557], [6.104, 7.206, 3.117], [0.018, 5.848, 5.637]], "O": [[9.512, 9.814, 9.779], [7.121, 9.183, 10.043], [0.34, 5.046, 2.466], [1.507, 9.803, 8.95], [1.676, 7.318, 2.8], [1.038, 0.695, 0.424], [3.399, 4.363, 7.175], [8.828, 0.555, 1.315], [7.656, 2.896, 2.834], [1.588, 6.61, 6.952], [8.807, 5.704, 6.593], [9.442, 2.18, 7.464], [3.459, 2.03, 5.935], [0.831, 6.466, 0.286], [3.262, 8.328, 7.555], [1.525, 1.803, 8.231], [9.547, 6.541, 3.962], [2.951, 4.696, 1.487], [7.724, 3.774, 9.627], [0.502, 7.994, 5.245], [4.664, 0.013, 0.915], [6.779, 0.458, 3.224], [9.853, 2.928, 1.957], [8.736, 7.314, 0.082], [5.137, 6.928, 7.808], [4.716, 5.793, 2.904], [5.869, 10.097, 7.568], [0.326, 4.494, 7.296], [0.547, 9.954, 3.529], [7.53, 6.371, 8.727], [6.238, 3.773, 1.0], [5.102, 10.444, 5.129], [4.001, 2.887, 10.051], [9.874, 2.503, 10.157], [10.491, 7.636, 8.271], [1.541, 2.324, 2.519], [6.732, 4.156, 7.355], [7.249, 5.385, 3.344], [5.287, 2.055, 7.586], [0.979, 1.952, 5.329], [9.243, 1.33, 3.875], [9.863, 5.099, 9.441], [8.928, 9.563, 5.086], [3.831, 0.338, 8.901], [9.62, 4.026, 4.796], [10.272, 8.466, 1.757], [7.696, 8.346, 7.149], [4.604, 1.99, 2.81], [6.318, 2.789, 4.674], [7.681, 1.032, 5.657], [2.433, 9.897, 5.849], [7.998, 8.51, 2.872], [3.849, 3.882, 4.167], [1.677, 4.249, 9.743], [6.488, 7.789, 5.089], [10.416, 10.319, 7.19], [5.273, 5.14, 9.762], [4.613, 8.763, 3.067], [5.315, 5.489, 5.7], [6.695, 1.484, 10.118], [3.035, 6.424, 9.285], [3.048, 0.135, 3.353], [6.393, 7.124, 1.169], [4.432, 8.688, 9.938], [8.706, 4.742, 1.089], [1.654, 4.865, 4.959], [3.226, 7.133, 4.734], [2.152, 8.726, 0.842]], "Si": [[7.563, 1.688, 4.074], [1.038, 7.689, 1.315], [4.065, 7.651, 8.823]], "Ta": [[9.778, 8.505, 3.813], [9.141, 4.631, 3.135], [3.486, 4.618, 10.353], [4.953, 0.055, 2.813]]}}, "run_times": ["melt and quench on the learned potential PET-MAD-S 1.6 (with VASP's single points, to correct its pressure), 6 runs (101 atoms): 5,236 to 7,886 s each on 4 vCPUs (AMD EPYC).", "r²SCAN+rVV10 relaxation in VASP, 6 runs (101 atoms): 367 to 2,487 s each on 16 vCPUs (AMD EPYC).", "r²SCAN response to a field in VASP, 4 runs (101 atoms): 1,409 to 1,572 s each on 16 vCPUs (AMD EPYC).", "r²SCAN+rVV10 force constants in VASP, 4 runs (101 atoms): 543 to 903 s each on 16 vCPUs (AMD EPYC).", "r²SCAN+rVV10 elastic constants in VASP, 6 runs (101 atoms): 946 to 1,962 s each on 16 vCPUs (AMD EPYC, Intel Xeon).", "HSE06 levels in VASP, 4 runs (101 atoms): 276 to 334 s each on 16 vCPUs (AMD EPYC).", "r²SCAN optical spectrum in VASP, 4 runs (101 atoms): 590 to 1,024 s each on 16 vCPUs (AMD EPYC)."]}